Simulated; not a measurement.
{"formula": "LiMgN", "space_group": "Pnma", "property": "shifts of the vibrations at Γ with pressure", "method": {"name": "harmonic modes at Γ, from force constants by perturbation theory in r²SCAN, in cells with 2% less and more volume, with the shape and atoms relaxed", "program": "The DFT code, with our own scripts for the modes and their slopes", "known_error": "In our tests on 14 insulators without moments, half of 62 measured slopes, all under 10 cm⁻¹ per GPa, were met within 0.4, and nine in ten within 1.1."}, "notes": ["A Grüneisen parameter is −d ln ν/d ln V, and a slope is that times the frequency over the bulk modulus, both at zero pressure and 0 K.", "Polar modes are taken at their transverse frequencies.", "In our tests, two codes' Grüneisen parameters differed by up to 0.15 for lines above 170 cm⁻¹, and mostly by up to 0.4 for those from 90 to 150, and none under 90 was compared.", "The remaining notes are on the crystal's structure and ground state.", "The gap in r²SCAN is typically 20 to 30% too narrow, by our tests."], "structure": {"cell": {"a": 7.13, "b": 3.482, "c": 4.983}, "sites": [["Li", "4c", 0.0968, 0.25, 0.0271], ["Mg", "4c", 0.1437, 0.25, 0.5198], ["N", "4c", 0.3796, 0.25, 0.7691]], "relaxed_in": "r²SCAN", "starting_structure": "a calculated one from the Materials Project"}, "values": {"highest_mode_slope_cm-1_per_GPa": 6.5, "highest_mode_gruneisen_parameter": 1.08, "least_gruneisen_parameter_of_modes_from_50_cm-1": 0.52, "modes": [{"frequency_cm-1": 175, "symmetry": "B3u", "allowed_in": "infrared", "gruneisen_parameter": 1.55, "slope_cm-1_per_GPa": 2.6, "kinetic_energy_and_motion": "Mg 50%, Li 33%, N 17%"}, {"frequency_cm-1": 177, "symmetry": "B2g", "allowed_in": "Raman", "gruneisen_parameter": 2.66, "slope_cm-1_per_GPa": 4.5, "kinetic_energy_and_motion": "Mg 60%, Li 37%"}, {"frequency_cm-1": 183, "symmetry": "Ag", "allowed_in": "Raman", "gruneisen_parameter": 2.19, "slope_cm-1_per_GPa": 3.9, "kinetic_energy_and_motion": "Mg 67%, Li 26%"}, {"frequency_cm-1": 200, "symmetry": "B1u", "allowed_in": "infrared", "gruneisen_parameter": 2.08, "slope_cm-1_per_GPa": 4.0, "kinetic_energy_and_motion": "Li 56%, Mg 38%"}, {"frequency_cm-1": 209, "symmetry": "Au", "allowed_in": "neither Raman nor infrared", "gruneisen_parameter": 1.43, "slope_cm-1_per_GPa": 2.9, "kinetic_energy_and_motion": "Mg 75%, Li 16%"}, {"frequency_cm-1": 279, "symmetry": "Ag", "allowed_in": "Raman", "gruneisen_parameter": 2.36, "slope_cm-1_per_GPa": 6.3, "kinetic_energy_and_motion": "N 43%, Li 36%, Mg 21%; stretches Li–N"}, {"frequency_cm-1": 295, "symmetry": "B3g", "allowed_in": "Raman", "gruneisen_parameter": 0.52, "slope_cm-1_per_GPa": 1.5, "kinetic_energy_and_motion": "Mg 67%, N 32%"}, {"frequency_cm-1": 327, "symmetry": "B1g", "allowed_in": "Raman", "gruneisen_parameter": 0.95, "slope_cm-1_per_GPa": 3.0, "kinetic_energy_and_motion": "Mg 85%"}, {"frequency_cm-1": 332, "symmetry": "B1u", "allowed_in": "infrared", "gruneisen_parameter": 1.47, "slope_cm-1_per_GPa": 4.7, "kinetic_energy_and_motion": "N 44%, Mg 43%; stretches Li–N"}, {"frequency_cm-1": 342, "symmetry": "Au", "allowed_in": "neither Raman nor infrared", "gruneisen_parameter": 0.98, "slope_cm-1_per_GPa": 3.2, "kinetic_energy_and_motion": "Li 58%, N 41%"}, {"frequency_cm-1": 365, "symmetry": "B2u", "allowed_in": "infrared", "gruneisen_parameter": 1.35, "slope_cm-1_per_GPa": 4.8, "kinetic_energy_and_motion": "Li 67%, Mg 31%"}, {"frequency_cm-1": 367, "symmetry": "B2g", "allowed_in": "Raman", "gruneisen_parameter": 1.61, "slope_cm-1_per_GPa": 5.7, "kinetic_energy_and_motion": "Mg 63%, N 33%; stretches Mg–N"}, {"frequency_cm-1": 369, "symmetry": "B3u", "allowed_in": "infrared", "gruneisen_parameter": 2.36, "slope_cm-1_per_GPa": 8.4, "kinetic_energy_and_motion": "Li 69%, N 17%; stretches Li–N"}, {"frequency_cm-1": 402, "symmetry": "Ag", "allowed_in": "Raman", "gruneisen_parameter": 1.25, "slope_cm-1_per_GPa": 4.8, "kinetic_energy_and_motion": "Mg 53%, N 46%"}, {"frequency_cm-1": 438, "symmetry": "B3u", "allowed_in": "infrared", "gruneisen_parameter": 1.02, "slope_cm-1_per_GPa": 4.3, "kinetic_energy_and_motion": "N 50%, Mg 35%"}, {"frequency_cm-1": 441, "symmetry": "B2g", "allowed_in": "Raman", "gruneisen_parameter": 1.06, "slope_cm-1_per_GPa": 4.5, "kinetic_energy_and_motion": "Li 80%, Mg 17%"}, {"frequency_cm-1": 444, "symmetry": "B3g", "allowed_in": "Raman", "gruneisen_parameter": 1.77, "slope_cm-1_per_GPa": 7.6, "kinetic_energy_and_motion": "N 67%, Mg 33%; stretches Mg–N"}, {"frequency_cm-1": 452, "symmetry": "B1g", "allowed_in": "Raman", "gruneisen_parameter": 1.65, "slope_cm-1_per_GPa": 7.2, "kinetic_energy_and_motion": "N 92%; stretches Mg–N"}, {"frequency_cm-1": 460, "symmetry": "B2u", "allowed_in": "infrared", "gruneisen_parameter": 1.74, "slope_cm-1_per_GPa": 7.7, "kinetic_energy_and_motion": "N 67%, Li 18%, Mg 16%; stretches Mg–N and Li–N"}, {"frequency_cm-1": 461, "symmetry": "Au", "allowed_in": "neither Raman nor infrared", "gruneisen_parameter": 1.81, "slope_cm-1_per_GPa": 8.1, "kinetic_energy_and_motion": "N 50%, Li 26%, Mg 23%; stretches Mg–N and Li–N"}, {"frequency_cm-1": 467, "symmetry": "Ag", "allowed_in": "Raman", "gruneisen_parameter": 0.89, "slope_cm-1_per_GPa": 4.0, "kinetic_energy_and_motion": "Li 51%, Mg 37%"}, {"frequency_cm-1": 474, "symmetry": "B1u", "allowed_in": "infrared", "gruneisen_parameter": 1.81, "slope_cm-1_per_GPa": 8.3, "kinetic_energy_and_motion": "N 46%, Mg 35%, Li 19%; stretches Mg–N"}, {"frequency_cm-1": 495, "symmetry": "B2g", "allowed_in": "Raman", "gruneisen_parameter": 1.12, "slope_cm-1_per_GPa": 5.3, "kinetic_energy_and_motion": "N 78%, Mg 21%"}, {"frequency_cm-1": 523, "symmetry": "B3u", "allowed_in": "infrared", "gruneisen_parameter": 1.46, "slope_cm-1_per_GPa": 7.3, "kinetic_energy_and_motion": "N 85%; stretches Mg–N"}, {"frequency_cm-1": 527, "symmetry": "Ag", "allowed_in": "Raman", "gruneisen_parameter": 1.01, "slope_cm-1_per_GPa": 5.1, "kinetic_energy_and_motion": "Li 82%"}, {"frequency_cm-1": 538, "symmetry": "B1u", "allowed_in": "infrared", "gruneisen_parameter": 1.03, "slope_cm-1_per_GPa": 5.3, "kinetic_energy_and_motion": "Li 77%, Mg 17%; stretches Li–N"}, {"frequency_cm-1": 542, "symmetry": "B2g", "allowed_in": "Raman", "gruneisen_parameter": 1.05, "slope_cm-1_per_GPa": 5.5, "kinetic_energy_and_motion": "Li 76%, Mg 21%; stretches Li–N"}, {"frequency_cm-1": 558, "symmetry": "B3g", "allowed_in": "Raman", "gruneisen_parameter": 1.07, "slope_cm-1_per_GPa": 5.8, "kinetic_energy_and_motion": "Li 98%; stretches Li–N"}, {"frequency_cm-1": 559, "symmetry": "Ag", "allowed_in": "Raman", "gruneisen_parameter": 1.49, "slope_cm-1_per_GPa": 8.0, "kinetic_energy_and_motion": "N 82%; stretches Mg–N"}, {"frequency_cm-1": 566, "symmetry": "B1g", "allowed_in": "Raman", "gruneisen_parameter": 1.02, "slope_cm-1_per_GPa": 5.6, "kinetic_energy_and_motion": "Li 92%; stretches Li–N"}, {"frequency_cm-1": 613, "symmetry": "B1u", "allowed_in": "infrared", "gruneisen_parameter": 1.1, "slope_cm-1_per_GPa": 6.5, "kinetic_energy_and_motion": "N 67%, Li 20%; stretches Mg–N"}, {"frequency_cm-1": 619, "symmetry": "B3u", "allowed_in": "infrared", "gruneisen_parameter": 0.96, "slope_cm-1_per_GPa": 5.7, "kinetic_energy_and_motion": "Li 65%, Mg 35%; stretches Li–N"}, {"frequency_cm-1": 628, "symmetry": "B2g", "allowed_in": "Raman", "gruneisen_parameter": 1.08, "slope_cm-1_per_GPa": 6.5, "kinetic_energy_and_motion": "N 79%, Mg 18%; stretches Mg–N"}], "bulk_modulus_GPa": 104, "percent_change_of_axes_for_1_percent_of_volume": {"a": 0.34, "b": 0.31, "c": 0.35}}, "ground_state": {"method": "r²SCAN", "program": "dft", "energy_above_hull_meV_per_atom": 0, "magnetic_order": "none"}, "notes_on_the_results": {"notes": ["A separate calculation of its harmonic spectrum, by frozen waves, found no imaginary mode at its own wavevectors."]}, "run_times": {"this_property": ["r²SCAN relaxation in a fixed cell, 3 runs (12 atoms, 320 k-points): from 12 s (1 step) to 38 s (5 steps) on 4 vCPUs, summing to 67 s.", "r²SCAN relaxation in a fixed cell, 3 runs (12 atoms, 320 k-points): from 8 s (1 step) to 21 s (5 steps) on 16 vCPUs, summing to 40 s.", "r²SCAN DFPT Γ-point phonons with their ground state, 3 runs (12 atoms, 120 k-points): 13 to 19 s each on 16 vCPUs (Intel Xeon), summing to 49 s.", "Together these used 28 vCPU-minutes."]}}